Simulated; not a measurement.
{"formula": "C14H6Ag2N2NiO10", "space_group": "P-1", "property": "band gap", "method": {"name": "HSE06, without phonons or spin–orbit coupling", "program": "dft", "known_error": "In our tests on 44 magnetic insulators of 3d metals, HSE06 missed the measured gap, mostly an edge of absorption, by 0.7 eV on average, and was usually too wide."}, "notes": ["Whether the gap is direct is judged in the zone of the magnetic cell, which is twice as large as the crystal's primitive cell and folds its bands.", "Excitations within a partly filled d shell can absorb light far below this gap.", "The remaining notes are on the crystal's structure and ground state.", "r²SCAN+rVV10 can choose the wrong magnetic order, or give one to a crystal that really has none."], "caution": "The crystal's structure or ground state is in some doubt; see the notes after the results.", "structure": {"cell": {"a": 4.836, "b": 8.613, "c": 9.15, "alpha": 93.63, "beta": 95.32, "gamma": 105.09}, "sites": [["Ag", "2i", 0.4047, 0.0318, 0.6398], ["Ni", "1a", 0, 0, 0], ["C", "2i", 0.006, 0.4303, 0.7518], ["C", "2i", 0.1362, 0.3378, 0.3215], ["C", "2i", 0.1534, 0.5, 0.3455], ["C", "2i", 0.1863, 0.5268, 0.8682], ["C", "2i", 0.2025, 0.6894, 0.8893], ["C", "2i", 0.2891, 0.2405, 0.4146], ["C", "2i", 0.4047, 0.8029, 0.0091], ["O", "2i", 0.0573, 0.9087, 0.8056], ["O", "2i", 0.1886, 0.2002, 0.5322], ["O", "2i", 0.3046, 0.8945, 0.09], ["O", "2i", 0.34, 0.2064, 0.9794], ["O", "2i", 0.4972, 0.7898, 0.6357], ["N", "2i", 0.0352, 0.7514, 0.7956], ["H", "2i", 0.0039, 0.6965, 0.2648], ["H", "2i", 0.2853, 0.5702, 0.4413], ["H", "2i", 0.3134, 0.4742, 0.9437]], "relaxed_in": "r²SCAN+rVV10", "starting_structure": "a measured one from the Crystallography Open Database"}, "values": {"band_gap_eV": 3.37, "gap_type": "indirect", "least_direct_gap_eV": 3.49}, "ground_state": {"method": "r²SCAN+rVV10", "program": "dft", "energy_above_hull_meV_per_atom": 335, "band_gap_eV": 2.1, "magnetic_order": "antiferromagnetic"}, "notes_on_the_results": {"notes": ["The remaining notes are on the crystal's structure and ground state.", "The crystal's relaxation moved far from the starting structure.", "Its volume ends 6% smaller than in the measured structure from which it began. The calculation leaves out thermal and zero-point expansion."]}, "run_times": {"this_property": ["HSE06 single point with band energies (70 atoms, 12 k-points, bands at 6 k-points, spin-polarised): 1.9 min on 32 vCPUs (AMD EPYC)."]}}